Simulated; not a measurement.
{"formula": "ZnS", "space_group": "R3m", "property": "Bader charges", "method": {"name": "r²SCAN, with Bader's analysis of the density", "program": "our DFT code", "known_error": "In our tests on over 100 crystals, our DFT code's and VASP's mean charges of an element differed by 0.01 e in the median, and by about 0.3 e at most, in perchlorates, where our DFT code's match a calculation with all the electrons."}, "notes": ["A Bader charge is not an oxidation state: in a salt it's usually smaller, and in an alloy it also counts how the atoms share the space.", "Our own script averages the atoms' charges, and gives any maximum of the density on a bond between two like atoms of a non-metal or metalloid to those atoms.", "The remaining notes are on the crystal's structure and ground state.", "The gap in r²SCAN is typically 20 to 30% too narrow, by our tests."], "structure": {"cell": {"a": 3.81, "c": 168.164}, "sites": [["Zn", "3a", 0, 0, 0], ["Zn", "3a", 0, 0, 0.0371], ["Zn", "3a", 0, 0, 0.0741], ["Zn", "3a", 0, 0, 0.1297], ["Zn", "3a", 0, 0, 0.1852], ["Zn", "3a", 0, 0, 0.2408], ["Zn", "3a", 0, 0, 0.2963], ["Zn", "3a", 0, 0, 0.3519], ["Zn", "3a", 0, 0, 0.426], ["Zn", "3a", 0, 0, 0.4815], ["Zn", "3a", 0, 0, 0.5556], ["Zn", "3a", 0, 0, 0.5926], ["Zn", "3a", 0, 0, 0.6482], ["Zn", "3a", 0, 0, 0.7223], ["Zn", "3a", 0, 0, 0.7778], ["Zn", "3a", 0, 0, 0.8333], ["Zn", "3a", 0, 0, 0.8704], ["Zn", "3a", 0, 0, 0.9445], ["S", "3a", 0, 0, 0.0139], ["S", "3a", 0, 0, 0.0509], ["S", "3a", 0, 0, 0.088], ["S", "3a", 0, 0, 0.1435], ["S", "3a", 0, 0, 0.1991], ["S", "3a", 0, 0, 0.2547], ["S", "3a", 0, 0, 0.3102], ["S", "3a", 0, 0, 0.3658], ["S", "3a", 0, 0, 0.4398], ["S", "3a", 0, 0, 0.4954], ["S", "3a", 0, 0, 0.5694], ["S", "3a", 0, 0, 0.6065], ["S", "3a", 0, 0, 0.662], ["S", "3a", 0, 0, 0.7362], ["S", "3a", 0, 0, 0.7917], ["S", "3a", 0, 0, 0.8472], ["S", "3a", 0, 0, 0.8843], ["S", "3a", 0, 0, 0.9584]], "relaxed_in": "r²SCAN", "starting_structure": "a calculated one from the Materials Project"}, "values": {"mean_charges_e": {"Zn": 0.97, "S": -0.97}, "mean_basin_volumes_Å3": {"Zn": 13.1, "S": 26.0}}, "ground_state": {"method": "r²SCAN", "program": "our DFT code", "energy_above_hull_meV_per_atom": 0, "magnetic_order": "none"}, "run_times": {"this_property": ["Our DFT code, r²SCAN single point with Bader charges (36 atoms, 100 k-points): 38 s on 16 vCPUs (AMD EPYC)."]}}